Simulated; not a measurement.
{"formula": "YbIrSb", "space_group": "Pnma", "property": "magnetic moments under pressure", "method": {"name": "r²SCAN, from cells of slightly less and more volume with the shape and atoms relaxed, at 0 K", "program": "dft", "known_error": "In our tests of r²SCAN on three strongly magnetic metals, the net moment's fall with pressure was within 12% of the measured one in two of them, but three times too small in YFe₂, and in 29 crystals whose d ln m/d ln V was 1 or more, another meta-GGA found no magnetic order in half, and typically differed by a factor of two in the rest."}, "notes": ["The values leave out spin–orbit coupling.", "The remaining notes are on the crystal's structure and ground state.", "r²SCAN binds trivalent Yb too weakly, by about 0.6 eV for each Yb atom beyond its usual error, and divalent YbCl₂ by 0.4, in our tests against measurement. It also puts Yb's filled 4f levels too high, which narrows the gap of a compound of divalent Yb or closes it."], "caution": "Some of these results are doubtful; see the notes after them.", "values": {"log_moment_slope_with_log_volume": null, "hydrostatic_bulk_modulus_GPa": 115}, "structure": {"cell": {"a": 7.158, "b": 4.539, "c": 7.771}, "sites": [["Yb", "4c", 0.0129, 0.25, 0.1956], ["Ir", "4c", 0.2965, 0.25, 0.9106], ["Sb", "4c", 0.1813, 0.25, 0.5866]], "relaxed_in": "r²SCAN", "starting_structure": "a calculated one from the Materials Project"}, "ground_state": {"method": "r²SCAN", "program": "dft", "energy_above_hull_meV_per_atom": 0, "magnetic_order": "ferromagnetic", "kind_of_order_is_decided_in_this_method": false}, "notes_on_the_results": {"notes": ["With 2% less and more volume (steps of 0.02 in ln V), and the shape and atoms relaxed, in the same magnetic order, the pressure changes by +2.39 and −2.19 GPa, which is a bulk modulus of 115 GPa. Each 1% of volume changes a by 0.55%, b by 0.25% and c by 0.20%.", "The integral of the spin density's size, which is 0.11 μB per atom, changes by −1.26% when squeezed and by +0.25% when stretched. Those make no single slope, as where the spin state changes. The squeezed side alone gives a d ln m/d ln V of 0.63 and the stretched side 0.12, and neither counts as a result.", "Its elastic constants didn't settle whether the structure is mechanically stable, and these results are for it with its symmetry kept.", "The remaining notes are on the crystal's structure and ground state.", "The magnetic order is undecided, since the lowest states are too close to rank with confidence. DFT often gives a metal weak moments that the real one lacks, so this one's may not be real.", "Spin–orbit coupling takes the ground state's density of states at the Fermi level from 1.48 to 2.21 per eV per atom. So large a change may come from a sharp peak, and is then unreliable.", "Spin–orbit coupling takes the ground state's largest spin moment from 0.28 to 0.19 μB."]}, "run_times": {"this_property": ["r²SCAN relaxation in a fixed cell, 6 runs (12 atoms, 360 k-points, spin-polarised): from 4.0 min (2 steps) to 11 min (4 steps) on 16 vCPUs (Intel Xeon), summing to 46 min."]}}